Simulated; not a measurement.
{"property": "charge levels of a point defect", "host": "wurtzite GaN", "formula": "GaN", "space_group": "P6_3mc", "defect": "Zn on a site of Ga", "symbol": "Zn_Ga", "method": "The defects' values and the gaps are calculated by DFT, and not measured. The main ones are the hybrid HSE06's, with r²SCAN's beside them where those were obtained. The program is the DFT code, a plane-wave PAW code, at 420 eV, with one mean-value k-point in each supercell. In every functional the cell is held at r²SCAN's lattice, and the host's sites and the distances between them are r²SCAN's. At each charge r²SCAN relaxed many starts in the small cell (sites, bonds made or broken, spins and random moves), and the best of those in the main cell. HSE06 then relaxed the best few at the charges that might be stable, with further starts where a carrier might settle on one atom. Charged cells have Kumagai and Oba's correction (Phys. Rev. B 89, 195205), by our own code, with the static permittivity. Band edges are the perfect crystal's in the same functional, a hybrid's from a coarse mesh plus r²SCAN's change to a fine one, and they aren't shifted to the measured gap. As a check of the size, r²SCAN's lowest structures were relaxed again in the large cell. There is no spin–orbit coupling, dispersion term or vibrational energy. Each run's spin is collinear and fixed. Open shells with no net spin were tried only on dangling bonds in a covalent crystal, or where some moments had turned over by themselves. Holes on separate anions were mostly tried only with parallel spins, so their net spin is undecided.", "known_error": "Against 60 measured levels of pairs, most of them in Si and none a deep one in an oxide, this method's HSE06 missed by 0.09 eV on average and by at most 0.42, so close levels or spins may be in the wrong order, and 14 of the 60 came out metastable or at or beyond a band's edge. Against 18 measured binding energies HSE06 missed by 0.21 eV on average and by at most 0.74, nearly always binding too strongly. Other functionals' values weren't checked against measurements. Levels in wide-gap oxides and nitrides are probably less sure, since they move with the share of exact exchange. The large cell moved about 95% of r²SCAN's levels and bindings by 0.09 eV or less, though it tends to move a layered host's further. Searching 61 defects again, with three times the random moves, found a lower state in HSE06 for 5 of them, by 0.2 to 0.5 eV, and at 7 of 183 stable charges.", "definitions": "Each charge has the lowest sites, shape and spin that were found for it, so a level may join states on unlike sites. Levels are thermodynamic. Stable charges, structures and unlabelled values are HSE06's. A level at or just beyond an edge is of a localised state, and may lie inside the real gap, above all where HSE06's is too narrow. Another functional's values are for the same charges, from its own valence band, and may lie outside its own gap. They're left out where no such state was obtained in it, or its lowest isn't counted. A state isn't counted if a carrier has over 30% of its weight spread on the far half of the atoms, so shallow, hydrogen-like levels are missing, and such a donor or acceptor shows as charged across the gap. Nor is one in which the host breaks down at an extreme charge, by joining its anions with more holes than the parts bring or by further atoms leaving their sites, though most that have a milder charge's shape do count, as do most pairs with v_O at +2. Such states weren't searched in full. A state's energy is its cell's less the perfect cell's, with its electrons exchanged at the valence band's top and no reservoir for its atoms. Its nearest atoms are in Å from its middle. An atom's moment is the spin in its share of the cell, which can be a neighbour's dangling bond's. A small v is a vacancy.", "notes_with_values_in_HSE06_unless_they_name_another_method": [], "band_gap_eV": {"HSE06": 3.2, "r2SCAN": 2.35}, "stable_charges_in_HSE06": [0, -1], "charge_transition_levels": [{"transition": "(0/-1)", "above_valence_band_eV": {"HSE06": 0.34, "r2SCAN": 0.2, "r2SCAN_in_the_large_cell": 0.19}, "below_conduction_band_in_HSE06_eV": 2.86}], "states": [{"method": "HSE06", "charge": 1, "stable_for_fermi_levels_eV": null, "net_spin_μB": 2, "structure": "One Zn lies on a 4-fold site of Ga, with 4 N at 1.96 to 2.17 Å. Its largest moments, in μB, are 0.55 on N, 0.20 on N, 0.14 on N and 0.10 on N.", "energy_eV": {"HSE06": 467.736}, "of_which_Kumagai_Oba_correction_eV": 0.098}, {"method": "HSE06", "charge": 0, "stable_for_fermi_levels_eV": [0.0, 0.34], "net_spin_μB": 1, "structure": "One Zn lies on a 4-fold site of Ga, with 4 N at 1.98 to 2.17 Å. Its largest moments, in μB, are 0.52 on N.", "energy_eV": {"HSE06": 467.631}, "of_which_Kumagai_Oba_correction_eV": 0, "nearest_atoms": ["Zn 0.00 0.00 0.00", "N -0.10 1.85 -0.71", "N 1.55 -1.01 -0.71", "N -0.09 -0.06 1.98", "N -1.77 -1.02 -0.72"]}, {"method": "HSE06", "charge": -1, "stable_for_fermi_levels_eV": [0.34, 3.2], "net_spin_μB": 0, "structure": "One Zn lies on a 4-fold site of Ga, with 4 N at 2.02 to 2.03 Å.", "energy_eV": {"HSE06": 467.969}, "of_which_Kumagai_Oba_correction_eV": 0.185, "nearest_atoms": ["Zn 0.00 0.00 0.00", "N -1.66 -0.95 -0.67", "N 0.00 1.91 -0.67", "N 1.66 -0.95 -0.67", "N 0.00 0.00 2.03"]}], "search": {"charges_tried": [-3, -2, -1, 0, 1, 2, 3], "r2SCAN_relaxations_in_the_small_cell": 366, "r2SCAN_relaxations_in_the_main_cell": 19, "HSE06_relaxations": 11}, "host_crystal": {"lattice": "relaxed in r²SCAN", "primitive_cell_Å": ["3.1830 0.0000 0.0000", "-1.5915 2.7566 0.0000", "0.0000 0.0000 5.1833"], "atoms_Å": ["Ga 0.0000 1.8377 0.0001", "Ga 1.5915 0.9189 2.5917", "N 0.0000 1.8377 1.9530", "N 1.5915 0.9189 4.5447"], "static_permittivity_in_r2SCAN_xx_yy_zz": [9.6, 9.6, 10.6], "supercells": {"small": {"atoms": 72, "nearest_image_Å": 9.9}, "main": {"atoms": 156, "nearest_image_Å": 12.6, "matrix": [[3, -1, 1], [-2, -3, 2], [1, -2, -2]], "k_point": [0.23, 0.27, 0.25]}, "large": {"atoms": 312, "nearest_image_Å": 16.4}}}, "run_times": ["search of many r²SCAN relaxations, four at a time, in the small cell, 7 runs (72 atoms): 430 to 1,548 s each on 16 vCPUs (AMD EPYC).", "r²SCAN relaxation, in the main cell, 20 runs: 49 to 252 s each on 8 vCPUs (AMD EPYC).", "HSE06 band edges, in the primitive cell (4 atoms): 11 s on 32 vCPUs (AMD EPYC).", "r²SCAN band edges, in the primitive cell, 2 runs (4 atoms): 6 to 9 s each on 32 vCPUs (AMD EPYC).", "HSE06 relaxation, in the main cell, 12 runs: 6 to 23 s each on one H100.", "r²SCAN relaxation, in the large cell: 58 s on 32 vCPUs (AMD EPYC).", "r²SCAN relaxation, in the large cell, 3 runs: 5 to 9 s each on one H100."]}